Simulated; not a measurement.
{"material": "amorphous Hf₈₅Al₁₅ oxide", "family": "amorphous high-κ oxides", "design": {"base": "Hf", "second": "Al", "second_percent": 15, "third": null, "third_percent": 0, "fourth": null, "fourth_percent": 0, "nitrogen": 0}, "nominal_atomic_percent": {"Al": 5.13, "Hf": 29.06, "O": 65.81}, "method": "One cell of this glass, which learned potentials quenched from the melt and DFT then relaxed. One cell's values scatter about the glass's. Springs kept the hot anions from pairing. So fast a quench leaves more disorder than a real glass has, and the composition may really crystallise or unmix. VASP then calculated the cells in r²SCAN+rVV10 at one k-point, without spin. A cell counts as relaxed if no force is over 0.15 eV/Å. A learned potential proposes how the ions follow a strain or a field, and directions in which it slides are pinned. That can leave one cell's modulus a fifth too high. The moduli are Voigt's averages, an upper bound. Neighbours are counted within 1.32 times the cation's usual distance to its three nearest anions, and their means are over the cations. The mean bond length averages each kind of bond's median. The formation energy is from the elements' crystals and molecules, whose runs had their own cutoff and k-meshes, with no correction. The electrons' responses are plain r²SCAN's. The spectrum is of independent electrons on a finer mesh, with the empty bands raised by HSE06's shift. Tauc's line is fitted where α is 30,000 to 200,000 per cm, and no gap is given where it ends well below the cells' lowest transitions. The index is at 633 nm, from ε∞ in a finite field, with that spectrum's dispersion.", "check_against_measurements": {"summary": "Against measurements on dense films and bulk glasses of oxides and oxynitrides, this method's mean error, and its root-mean-square error in a change, were: density 1% low and 5% (45 cases); Young's modulus 18% low and 21% (29 cases); index 1% high and 3% (34 cases); dielectric constant κ 3% low and 37% (76 cases); Tauc gap 13% low and 23% (31 cases, and 1 with no value). Over amorphous materials of all sorts, they were 1% high and 2% for 50 bond lengths, and 1% high and 13% for 53 coordination numbers. No formation energy or thermal conductivity was compared.", "properties": {"density": {"bar": "met", "least_change_taken_as_resolved": "12%"}, "Young's modulus": {"bar": "missed, with an error in a change of 21% (23% among films), against a bar of 11% and 64% for predicting no change", "least_change_taken_as_resolved": "26%"}, "refractive index": {"bar": "missed, with an error in a change of 4.1% among films, against a bar of 3.5% and 19% for predicting no change", "least_change_taken_as_resolved": "7%"}, "dielectric constant κ": {"bar": "missed, with an error in a change of 37% (45% among films), against a bar of 15% and 90% for predicting no change", "least_change_taken_as_resolved": "57%"}, "Tauc gap": {"bar": "missed, with an error in a change of 23%, against a bar of 9% and 39% for predicting no change", "least_change_taken_as_resolved": "26%"}, "mean bond length": {"bar": "missed, with an error in a change of 2.7% among films, against a bar of 2% and 22% for predicting no change", "least_change_taken_as_resolved": "4%"}, "mean coordination number": {"bar": "missed, with an error in a change of 13% (15% among films), against a bar of 10% and 69% for predicting no change", "least_change_taken_as_resolved": "17%"}}}, "atoms_in_the_cell": {"Al": 4, "Hf": 29, "O": 64}, "density_g_per_cm3": 8.666, "youngs_modulus_gpa": 144.737, "mean_coordination": 6.212, "mean_bond_length_angstrom": 2.084, "formation_energy_ev_per_atom": -3.638, "static_dielectric_constant": 16.55, "refractive_index": 2.03, "tauc_gap_ev": 5.4, "bulk_modulus_gpa": 114.954, "shear_modulus_gpa": 56.093, "electronic_dielectric_constant": 4.007, "hse06_gap_between_levels_at_gamma_ev": 4.986, "failures": [], "structure_from_the_learned_potential": {"cubic_cell_side_angstrom": 10.695, "positions_angstrom": {"Al": [[2.891, 3.596, 10.545], [9.744, 10.257, 1.806], [7.368, 7.274, 8.718], [2.3, 10.106, 3.426]], "Hf": [[5.519, 6.644, 3.622], [2.796, 2.798, 7.69], [8.239, 5.687, 6.187], [4.895, 10.103, 2.218], [0.414, 2.389, 2.675], [1.739, 0.474, 0.066], [5.365, 5.066, 7.932], [7.31, 4.556, 10.561], [0.457, 4.243, 5.372], [7.101, 7.717, 1.274], [5.486, 8.425, 6.637], [10.157, 7.81, 7.43], [2.426, 6.381, 8.907], [3.202, 3.863, 2.593], [7.469, 9.925, 9.468], [8.462, 1.362, 4.609], [2.102, 9.752, 6.947], [10.375, 1.078, 7.63], [4.318, 9.569, 9.58], [6.014, 2.547, 2.039], [2.968, 6.179, 5.692], [3.02, 7.001, 1.537], [6.486, 1.957, 7.933], [10.234, 7.665, 0.469], [5.901, 3.453, 5.23], [8.105, 8.687, 4.167], [10.313, 4.728, 8.62], [9.039, 1.8, 10.596], [8.368, 4.847, 2.888]], "O": [[0.23, 9.574, 0.456], [8.119, 8.034, 10.251], [3.7, 0.453, 3.345], [9.045, 7.603, 5.626], [2.904, 5.059, 0.941], [5.761, 0.401, 8.98], [8.979, 10.398, 3.586], [1.778, 3.361, 3.915], [1.028, 0.22, 2.435], [4.571, 4.877, 5.952], [5.986, 8.535, 8.679], [8.528, 6.011, 0.904], [3.283, 7.633, 10.237], [7.459, 2.987, 3.658], [6.353, 0.697, 2.536], [3.651, 5.765, 3.386], [6.319, 6.035, 9.579], [7.265, 2.522, 0.468], [10.5, 3.138, 7.34], [1.832, 2.636, 1.219], [1.723, 1.177, 7.031], [9.062, 3.773, 9.836], [2.704, 2.107, 9.546], [9.299, 4.866, 4.694], [4.072, 9.631, 7.388], [4.328, 2.996, 1.04], [4.468, 7.573, 5.101], [9.036, 8.551, 1.994], [5.958, 9.299, 0.387], [4.671, 2.584, 7.071], [0.251, 6.983, 9.263], [10.183, 2.394, 4.528], [1.029, 6.997, 1.467], [9.646, 1.378, 1.748], [2.098, 4.467, 6.731], [3.174, 8.726, 2.579], [7.099, 4.093, 6.903], [3.683, 4.525, 9.011], [1.736, 7.538, 7.149], [8.304, 1.129, 8.683], [6.241, 8.692, 3.069], [8.473, 10.572, 0.327], [6.708, 5.257, 4.591], [6.824, 9.309, 5.548], [6.176, 3.519, 9.132], [8.678, 6.116, 8.286], [10.362, 5.666, 6.784], [9.169, 0.591, 6.23], [6.622, 4.578, 1.786], [9.958, 3.938, 2.163], [0.117, 1.281, 9.689], [2.352, 10.069, 9.194], [1.361, 4.617, 9.506], [4.005, 6.683, 7.652], [1.334, 5.886, 4.7], [6.808, 1.709, 5.889], [8.457, 8.759, 8.045], [1.894, 9.639, 5.042], [7.67, 6.85, 3.186], [6.596, 6.717, 7.025], [4.762, 3.164, 3.63], [5.236, 6.885, 1.621], [3.696, 10.608, 0.555], [0.17, 9.706, 7.561]]}}, "structure_relaxed_by_dft": {"cubic_cell_side_angstrom": 10.652, "positions_angstrom": {"Al": [[2.836, 3.638, 10.469], [9.446, 10.106, 1.737], [7.354, 7.285, 8.653], [2.437, 10.141, 3.474]], "Hf": [[5.48, 6.562, 3.602], [2.811, 2.796, 7.671], [8.203, 5.635, 6.135], [4.969, 10.036, 2.226], [0.459, 2.324, 2.658], [1.776, 0.518, 0.145], [5.35, 5.092, 7.885], [7.249, 4.524, 10.505], [0.45, 4.196, 5.359], [7.017, 7.588, 1.194], [5.443, 8.417, 6.598], [10.117, 7.772, 7.378], [2.427, 6.378, 8.897], [3.169, 3.907, 2.534], [7.455, 9.925, 9.409], [8.415, 1.296, 4.551], [2.079, 9.761, 6.954], [10.304, 1.082, 7.689], [4.311, 9.568, 9.558], [5.955, 2.515, 2.039], [2.927, 6.172, 5.679], [2.985, 7.02, 1.541], [6.527, 1.99, 7.91], [10.166, 7.584, 0.472], [5.844, 3.397, 5.219], [8.061, 8.548, 4.114], [10.267, 4.716, 8.589], [9.061, 1.904, 0.099], [8.328, 4.738, 2.835]], "O": [[0.175, 9.509, 0.624], [8.117, 8.024, 10.185], [3.939, 0.377, 3.547], [8.998, 7.529, 5.599], [2.951, 5.115, 0.863], [5.764, 0.433, 8.937], [8.977, 10.232, 3.6], [1.754, 3.383, 3.872], [1.429, 0.465, 2.364], [4.558, 4.871, 5.933], [5.973, 8.531, 8.628], [8.515, 5.949, 0.865], [3.264, 7.648, 10.208], [7.401, 2.945, 3.64], [6.452, 0.669, 2.508], [3.567, 5.778, 3.369], [6.315, 6.071, 9.567], [7.19, 2.5, 0.452], [10.461, 3.124, 7.306], [1.772, 2.81, 1.174], [1.716, 1.189, 7.046], [8.968, 3.753, 9.724], [2.715, 2.103, 9.526], [9.293, 4.853, 4.597], [4.047, 9.633, 7.369], [4.284, 2.984, 1.026], [4.454, 7.529, 5.073], [8.857, 8.428, 1.957], [5.94, 9.228, 0.377], [4.675, 2.569, 7.028], [0.248, 6.935, 9.231], [10.112, 2.405, 4.455], [0.986, 6.893, 1.487], [9.663, 1.191, 1.877], [2.098, 4.45, 6.696], [3.176, 8.747, 2.557], [7.07, 4.053, 6.887], [3.658, 4.532, 8.94], [1.719, 7.525, 7.13], [8.317, 1.17, 8.693], [6.201, 8.568, 3.047], [8.376, 10.601, 0.347], [6.688, 5.196, 4.601], [6.799, 9.25, 5.483], [6.104, 3.548, 9.094], [8.649, 6.12, 8.217], [10.311, 5.612, 6.743], [9.184, 0.646, 6.194], [6.551, 4.55, 1.786], [9.681, 3.627, 1.833], [0.116, 1.308, 9.765], [2.331, 10.032, 9.219], [1.361, 4.58, 9.477], [3.99, 6.702, 7.625], [1.289, 5.878, 4.693], [6.807, 1.681, 5.871], [8.423, 8.75, 7.975], [1.866, 9.651, 5.034], [7.603, 6.722, 3.124], [6.572, 6.702, 6.982], [4.709, 3.192, 3.602], [5.151, 6.82, 1.607], [3.759, 10.633, 0.585], [0.156, 9.68, 7.587]]}}, "run_times": ["melt and quench on the learned potential PET-MAD-S 1.6, 2 runs (102 atoms): 5,685 to 7,528 s each on 4 vCPUs (AMD EPYC).", "r²SCAN+rVV10 relaxation in VASP, 6 runs (97 to 102 atoms): 261 to 987 s each on 16 vCPUs (AMD EPYC, Intel Xeon).", "r²SCAN response to a field in VASP, 4 runs (97 to 102 atoms): 830 to 1,935 s each on 16 vCPUs (AMD EPYC, Intel Xeon).", "r²SCAN+rVV10 force constants in VASP, 4 runs (97 to 102 atoms): 506 to 1,117 s each on 16 vCPUs (AMD EPYC).", "r²SCAN+rVV10 elastic constants in VASP, 5 runs (97 to 102 atoms): 752 to 1,141 s each on 16 vCPUs (AMD EPYC, Intel Xeon).", "HSE06 levels in VASP, 4 runs (97 to 102 atoms): 169 to 264 s each on 16 vCPUs (AMD EPYC, Intel Xeon).", "r²SCAN optical spectrum in VASP, 4 runs (97 to 102 atoms): 566 to 755 s each on 16 vCPUs (AMD EPYC, Intel Xeon).", "melt and quench on the learned potential PET-MAD-S 1.6 (with VASP's single points, to correct its pressure), 4 runs (97 to 102 atoms): 2,963 to 9,723 s each on 4 vCPUs (AMD EPYC, Intel Xeon).", "r²SCAN+rVV10 elastic constants in VASP, with no result: 1,196 s on 16 vCPUs (AMD EPYC)."]}